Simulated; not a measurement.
{"formula": "BaIn2UBr8", "space_group": "P2/m", "property": "band gap", "method": {"name": "HSE06, without phonons or spin–orbit coupling", "program": "dft", "known_error": "We have no test on such magnets, and in our tests on four magnetic dioxides of actinides HSE06 missed the measured gap by 0.3 eV on average."}, "notes": ["The least direct gap is taken within one spin.", "Spin–orbit coupling, which is left out, splits the 5f bands of uranium, and may change this gap markedly.", "HSE06's band edges were sought on its k-mesh, at points where the ground state's bands lie at or near their edges, and where its own levels pointed to a narrower gap. So a place that symmetry doesn't fix is usually taken from those bands, and is only rough.", "Coordinates of k are in the reciprocal axes of the conventional cell.", "The remaining notes are on the crystal's structure and ground state.", "The ground state's moments on uranium are the spins alone, without the orbital moments that spin–orbit coupling brings. The real moments on uranium, and their order, may be quite different, or they may vanish.", "r²SCAN+U can choose the wrong magnetic order, or give one to a crystal that really has none."], "caution": "Some of these results are doubtful; see the notes after them.", "structure": {"cell": {"a": 7.703, "b": 9.347, "c": 6.856, "beta": 94.26}, "sites": [["Ba", "1a", 0, 0, 0], ["In", "2l", 0.5, 0.2452, 0.5], ["U", "1b", 0, 0.5, 0], ["Br", "2m", 0.2498, 0, 0.3948], ["Br", "2n", 0.1907, 0.5, 0.3503], ["Br", "4o", 0.2245, 0.2809, 0.8784]], "relaxed_in": "r²SCAN+U (U = 1 eV on uranium)", "starting_structure": "a calculated one from the Alexandria database"}, "values": {"band_gap_eV": 2.15, "gap_type": "between opposite spins", "valence_top_at": "zone-boundary point k = (0.5, 0.5, 0)", "conduction_bottom_at": "zone-boundary point k = (0.5, 0.5, 0)", "least_direct_gap_eV": 2.17, "least_direct_gap_at": "near k = (0.5, 0.25, 0)", "band_gap_with_spin_orbit_eV": null, "sizes_of_the_largest_moments_within_atomic_spheres_μB": {"U": 1.94}}, "ground_state": {"method": "r²SCAN+U", "program": "dft", "energy_above_hull_meV_per_atom": 93, "band_gap_eV": 1.15, "band_gap_with_spin_orbit_eV": 1.13, "magnetic_order": "ferromagnetic", "kind_of_order_is_decided_in_this_method": false}, "notes_on_the_results": {"notes": ["The valence top is in the minority spin, and the conduction bottom in the other.", "HSE06's state is the lower of two that were found with the d or f orbitals filled differently, by 8 meV per atom.", "HSE06 with spin–orbit coupling isn't set up here for magnets. The change that the coupling makes in r²SCAN+U would leave a gap of 2.14 eV, but what it does to this partly filled shell there needn't hold in HSE06.", "The remaining notes are on the crystal's structure and ground state.", "The magnetic order is undecided, since the lowest states are too close to rank with confidence."]}, "run_times": {"this_property": ["HSE06 single point with band energies (12 atoms, 20 k-points, bands at 6 k-points, spin-polarised): 7.9 min on 16 vCPUs (Intel Xeon).", "HSE06 single point with band energies (12 atoms, 20 k-points, bands at 6 k-points, spin-polarised): 19 min on 32 vCPUs (Intel Xeon).", "PBEsol+U single point, 2 runs (12 atoms, 6 k-points, spin-polarised): 19 s to 1.9 min each on 4 vCPUs (Intel Xeon).", "PBEsol+U search for the lowest filling of the orbitals (12 atoms, 6 k-points, spin-polarised, light settings): 4.3 min on 4 vCPUs (Intel Xeon).", "Together these used 12 vCPU-hours."]}}